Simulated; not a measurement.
{"fragment": "Rh(hfac)(CO)2", "formula": "RhC7HO4F6", "covered_by": "H*, 12 in the cell, or 7.6 a nm²", "abbreviations": {"hfac": "hexafluoroacetylacetonate, C5HO2F6"}, "face": "Rh(111)", "about": "Part of a network of reactions for the thermal atomic layer deposition of Rh on itself. The slab was cut from the crystal at rev-vdW-DF2's lattice (a = 3.811 Å), and is 6.6 Å thick, with its lowest 50% of atoms held. In rev-vdW-DF2's tests of this slab with Cl, CO and an adatom, a finer k-mesh than the energies' moved an energy of adsorption by up to 0.01 eV (0.6%), a wider cell (where the site was the same) by 0.04 eV (2.1%), and more held layers by 0.06 eV (3.0%), where the percentages are of those energies' mean size. The clean slab has no moment in rev-vdW-DF2, but r²SCAN+rVV10 has a magnetic state that is 3 meV an atom lower, which isn't used.", "method": "Plane-wave PAW DFT in our DFT code. rev-vdW-DF2 made the structures and vibrations, from starts that learned potentials proposed, and r²SCAN+rVV10, optB88-vdW and RPBE are single points on those structures. optB88-vdW is close kin to rev-vdW-DF2, so their agreement shows little. RPBE has no dispersion, so it binds large fragments too weakly, to the slab and to each other. A star marks what is adsorbed. Energies are electronic, with no zero-point energy unless they say so. PET-MAD ran with D3 dispersion. The slab is Rh100, with its lowest 50 atoms held, in a cell of 1.57 nm² by 25 Å, with a dipole correction. Its k-mesh is 2×2 shifted for structures and 3×3 for energies, which are extrapolated from a Gaussian smearing of 0.2 eV. Each energy had a search for lower electronic states. rev-vdW-DF2's also tested for a magnet, and the other methods have spin only where it found one. In a bond or a structure the slab's atoms are marked (s) and the layer's (l), and z is from the slab's highest atom under the layer alone. Atoms count as bonded within 1.22 times the sum of their covalent radii plus 0.1 Å, and hollows of different stacking aren't told apart. Wavenumbers are with the slab held still, so by the reduced mass the stretch of a bond to one of its atoms is too low, by up to about half where that atom is much the lighter. The layer is held still too, so the stretch of a heavy atom's bond to one of its light atoms can be several times too low. The layer's copies are spectators, and whatever the equation names is added to them. Every structure has that same count, which stay whole on the slab but are arranged anew, and its energy is taken against the layer alone, as its own search arranged it, which needn't be the lowest way. What is added can squeeze the spectators into the rest of a small cell, which can cost more than on a wide face at this coverage. Only a metal atom that is added, bare or in a complex, may bond to spectators, and not if one of its ligands is their like. Any other bond to one counts as another species, and so as another step. Whether such a layer would form, or last at a process's temperature, isn't tested here.", "the_layer_alone_in_rev-vdW-DF2": {"copies_by_their_bonds": {"H to 3 Rh": 12}}, "known_errors": ["Against 9 binding energies of H, O and small molecules on Ru, Rh and Ir, derived from measurements, the mean absolute error was 0.33 eV (29% of the mean size) in rev-vdW-DF2, 0.49 (43%) in r²SCAN+rVV10, 0.33 (29%) in optB88-vdW and 0.29 (25%) in RPBE. In rev-vdW-DF2, all of them were too strong. RPBE's error is mostly that of NH₃ and two alkanes, which it binds too weakly or not at all. In rev-vdW-DF2, 7 differences between them of over 0.2 eV (0.61 on average) were 25% off, and 100% had the right sign. So rev-vdW-DF2 missed our pass mark (0.2 eV and 25%, with differences under 50% off and 85% right in sign). Trends between faces are barely tested. No measured case had a halogen, a precursor or a large ligand, or was on Mo or a compound.", "In all 26 whole reactions that were checked against tabulated enthalpies (of metal halides, carbonyls and RuO₄), all four methods put the way from the gaseous precursor to the film too far uphill, by a mean 1.6 to 1.9 eV a molecule (47% to 57% of the mean size). Their spread doesn't show this error, and how it's shared among the steps is unknown.", "That check is of clean faces. Among spectators only two values were checked, water's binding among O on Ru and CO's barrier to burning among O on Rh (with 0.44 of a layer, against the measured 0.5), and the mean absolute error was 0.18 eV (20% of the mean size) in rev-vdW-DF2, 0.33 (37%) in r²SCAN+rVV10, 0.18 (21%) in optB88-vdW and 0.27 (30%) in RPBE. These are too few for a pass.", "A lower arrangement may exist. A fragment that is no step's reactant has seldom had such a start.", "Of 161 random states and tops on covered faces, a search twice as long from another seed found one lower by over 0.1 eV for 29 (18%), by 1.12 eV at most, and only a higher one for 25. It found one for 1 of the 2 that had none.", "In 14 random cases with no spin in the narrower cells, VASP's r²SCAN+rVV10 gave the saddles' heights over their two ends within 0.008 eV of this program's on average (1.0% of their mean size), and 0.04 eV at worst."], "search": "The learned potential PET-MAD relaxed 56 starts, and then 32 changes to the lowest. The starts brought the free molecule down onto the layer or into a hole in it, or took its poses from the clean face, so a lower form may lie behind a barrier. Another learned potential relaxed the lowest again. DFT relaxed 4 of the proposed structures.", "reaction": "Rh(hfac)(CO)2(g) → Rh(hfac)(CO)2*", "its_energy_eV": {"covered": {"rev-vdW-DF2": -3.07, "r²SCAN+rVV10": -3.89, "optB88-vdW": -3.1, "RPBE": 0.02, "range": "3.91 eV, 155% of their mean size (0.82 eV without RPBE)", "signs": "too near zero to tell"}, "clean": {"rev-vdW-DF2": -3.38, "r²SCAN+rVV10": -4.25, "optB88-vdW": -3.41, "RPBE": -0.41}}, "rise_from_the_clean_face_eV": {"rev-vdW-DF2": 0.31, "r²SCAN+rVV10": 0.36, "optB88-vdW": 0.31, "RPBE": 0.42, "range": "0.11 eV, 31% of their mean size (0.05 eV without RPBE)", "signs": "agree"}, "entrance": "PET-MAD pressed the molecule through the layer onto the slab and lifted it off in several ways, and DFT relaxed only the highest point of the lowest one or two, with the height of its centre held and springs that keep its bonds from stretching far, which can raise it. A point whose layer then moved by over 0.8 Å is passed over, so the easiest way in may be lower. It lay 3.4 Å from the slab, and at -0.72 eV against the free molecule in rev-vdW-DF2. So no clear barrier over the gas was seen, but the potential may hide one further in.", "in_rev-vdW-DF2": {"bonded": "Rh to 3 Rh; C to 1 Rh (×5); O to 1 Rh", "bonded_on_the_clean_face": "Rh to 3 Rh; C to 1 Rh (×5); O to 1 Rh", "bonds_to_the_slab_Å": {"Rh1–Rh(s)": [2.49, 2.67, 2.73], "C2–Rh(s)": [1.99], "C4–Rh(s)": [1.98], "O6–Rh(s)": [2.32], "C7–Rh(s)": [2.16], "C8–Rh(s)": [2.23], "C10–Rh(s)": [2.23]}, "own_bonds_Å": {"Rh1–C2": 2.01, "C2–O3": 1.18, "Rh1–C4": 2.03, "C4–O5": 1.17, "Rh1–O6": 2.16, "O6–C7": 1.35, "C7–C8": 1.45, "C8–C10": 1.47, "Rh1–O11": 2.07, "C10–O11": 1.33, "C10–C12": 1.55, "C12–F13": 1.35, "C12–F14": 1.36, "C12–F15": 1.36, "C7–C16": 1.54, "C16–F17": 1.36, "C16–F18": 1.35, "C16–F19": 1.35}, "bader_charge_e": -0.86, "bader_charges_e": {"Rh1": 0.66, "C2": 0.85, "O3": -1.07, "C4": 0.86, "O5": -1.06, "O6": -1.01, "C7": 0.57, "C8": -0.09, "C10": 0.62, "O11": -1.02, "C12": 1.75, "F13": -0.64, "F14": -0.61, "F15": -0.64, "C16": 1.75, "F17": -0.63, "F18": -0.64, "F19": -0.61}, "work_function_eV": {"the_layer_alone": 5.48, "with_it": 5.88}, "wavenumbers_cm-1": "42 57 58 62 63 72 78 82 94 115 129 153 162 181 208 212 216 226 237 272 295 336 364 381 392 394 399 440 458 470 476 480 503 508 554 569 603 631 655 719 767 800 895 982 1023 1065 1073 1095 1107 1158 1199 1229 1262 1383 1826 1843 3060", "to_the_nearest_spectators_Å": ["F15–H(l) 2.61", "F13–H(l) 2.70", "O3–H(l) 2.98"], "structure_Å": "Rh1 0.00 0.00 2.04; C2 -0.63 -1.91 2.08; O3 -0.90 -2.65 2.95; C4 -1.92 0.67 2.12; O5 -2.62 0.93 3.03; O6 2.01 -0.78 2.15; C7 3.07 0.05 2.17; C8 3.04 1.49 2.12; H9 3.96 1.97 2.47; C10 1.86 2.37 2.25; O11 0.62 1.93 2.44; C12 2.10 3.57 3.20; F13 1.15 4.51 3.09; F14 2.09 3.12 4.48; F15 3.30 4.17 3.01; C16 4.19 -0.54 3.05; F17 4.52 -1.81 2.69; F18 5.33 0.20 3.03; F19 3.77 -0.59 4.33; Rh(s) -0.51 -1.76 0.10; Rh(s) -1.86 0.62 0.14; Rh(s) 0.83 0.61 -0.22; Rh(s) 2.19 -1.70 0.02; Rh(s) 3.54 0.60 0.14; Rh(s) 2.16 2.91 0.11; H(l) 4.89 4.47 0.95; H(l) -0.52 4.49 0.96; H(l) -0.50 -4.84 0.96"}, "run_times": ["a search for a fragment's layers with the learned potential PET-MAD (137 atoms): 1,607 s on 16 vCPUs (AMD EPYC).", "anneals by molecular dynamics, and relaxations with a learned potential, and not DFT (112 atoms): 58 s on one shared H100.", "relaxations with a learned potential, and not DFT, 2 runs (112 to 131 atoms): 1 s each on one shared H100.", "rev-vdW-DF2 relaxation of a slab in our DFT code, 8 runs (112 to 131 atoms): 64 to 1,318 s each on 16 vCPUs (AMD EPYC, Intel Xeon).", "rev-vdW-DF2 single point on a slab in our DFT code, with a search for lower electronic states, 5 runs (112 to 131 atoms): 107 to 2,493 s each on 16 vCPUs (AMD EPYC, Intel Xeon).", "a search for a fragment's poses with the learned potential PET-MAD (119 atoms): 3,265 s on 16 vCPUs (Intel Xeon).", "a search for a fragment's poses among spectators with the learned potential PET-MAD (131 atoms): 2,152 s on 16 vCPUs (Intel Xeon).", "r²SCAN+rVV10 single point on a slab in our DFT code, with a search for lower electronic states, 3 runs (112 to 131 atoms): 279 to 868 s each on 16 vCPUs (AMD EPYC, Intel Xeon).", "optB88-vdW single point on a slab in our DFT code, with a search for lower electronic states, 3 runs (112 to 131 atoms): 93 to 237 s each on 16 vCPUs (AMD EPYC, Intel Xeon).", "RPBE single point on a slab in our DFT code, with a search for lower electronic states, 3 runs (112 to 131 atoms): 67 to 211 s each on 16 vCPUs (AMD EPYC, Intel Xeon).", "rev-vdW-DF2 force constants of an adsorbate by finite differences in our DFT code, 4 runs (131 atoms): 780 to 1,956 s each on 16 vCPUs (AMD EPYC, Intel Xeon).", "rev-vdW-DF2 relaxation with a molecule's height held in our DFT code, with the learned potential PET-MAD choosing the steps (131 atoms): 1,229 s on 16 vCPUs (Intel Xeon)."]}